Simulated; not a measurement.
{"molecule": "ZrMeCl", "what": "How chloro(methyl)zirconium ionises, takes up an electron and breaks into ions, in the gas", "formula": "CH3ClZr", "ligands": {"Me": "methyl"}, "about": "Each species is calculated as one molecule in vacuum, in its lowest form found. Molecules are chosen to fill series, and some have never been made.", "series": ["The ions of MMeCl, in the gas", "The ions of ZrClX, in the gas", "The ions of ZrMeX, in the gas", "The ions of ZrMe₂₋ₙClₙ, in the gas", "The ions of ZrMeClₙ, in the gas", "Ions by the loss of Me from MMeCl, in the gas", "Ions by the loss of X from ZrClX, in the gas", "Ions by the loss of Me from ZrMeX, in the gas", "Ions by the loss of Me from ZrMeClₙ, in the gas", "Ions by the loss of Cl from MMeCl, in the gas", "Ions by the loss of Cl from ZrClX, in the gas", "Ions by the loss of X from ZrMeX, in the gas", "Ions by the loss of Cl from ZrMeClₙ, in the gas"], "method": {"program": "PySCF 2.15.1, with density fitting. Our own code converges most of its orbitals, by direct minimisation, moves the atoms, and does some of its sums in a faster order.", "structures": "Relaxed in ωB97X-D3(BJ) and def2-TZVP (def2-SVP on C and H past 12 atoms), with core potentials beyond Kr, and with diffuse s and p functions for an anion. Differences of its forces gave the harmonic vibrations. Hirshfeld's charges and spins rest on spherical, spin-restricted Hartree–Fock atoms in their ground configurations, with fractional fillings.", "search": "A neutral's shapes, conformers and spins were searched with the learned potential OrbMol-v2, and then with DFT. Each ion was relaxed in its likely spins, first in def2-SVP, from the neutral's structure, from forms that the potential proposed and, with up to 8 atoms, from stretched and bent ones. It's the lowest form that any start reached, even if its bonds changed. Other isomers weren't searched for, and may lie lower.", "energies": "Differences of single points on those structures, with all electrons and scalar relativity (X2C), in x2c-TZVPPall with diffuse s, p and d functions (on H, x2c-TZVPall with a diffuse s). Each electronic state is the lowest found in ωB97X-D3(BJ), and the other methods start from it. Open shells are unrestricted, and so is a singlet where that was found to lower it. The main method is ωB97M-V, whose VV10 term is added after convergence, and B2GP-PLYP is a double hybrid. Each species has the spin that is lowest in ωB97M-V, unless all three other functionals put another lower. PBE0, and r²SCAN more so, tend to spread a hole or an extra electron too widely, which makes such ions too stable. An anion counts only if it holds its electron, in ωB97M-V and at its own structure, since the energy of one that doesn't depends on the basis.", "CCSD(T)": "On BHandHLYP's determinant of the same state, in x2c-QZVPPall with diffuse s to f functions (on H, x2c-TZVPPall with diffuse s and p). The empty orbitals are cut to the natural ones with fillings over about 10⁻⁴, and MP2 adds the rest. The valence is correlated, with the outer core of groups 1 to 12 and the filled d shell of groups 13 and 14. It isn't extrapolated to a complete basis.", "shared_terms": "Every method's value includes the same spin–orbit shift, from two-component X2C with Boettger's screening, in a split-valence basis, with 30% exact and 70% non-collinear Slater exchange, whose spin part is scaled where a transition metal's spin would otherwise change. In tests that scaling itself lowered a state by up to 0.14 eV (2% of an ionisation energy), and which states had it isn't recorded. The shift can also miss much of a degenerate level's lowering, which matters most in small radicals of heavy metals. Adiabatic values and thresholds are for 0 K, with the same unscaled zero-point energies. Vertical ones have none. An affinity is positive where the anion lies below the neutral.", "neutrals_whose_search_was_refined_in_PBE0-D3(BJ)_in_dft": ["ZrCl", "CH3", "ZrMe"]}, "checks_against_measurements": ["On 24 measured vertical ionisation energies of transition metals' compounds (d⁰ and d¹⁰ halides and oxides, metallocenes and two carbonyls), ωB97M-V is off by a mean of 0.22 eV (2.3%), which passes the limit of 5% that was set beforehand, as do its trends. It had no case like this one, so this counts as unchecked.", "On 23 measured adiabatic ionisation energies of transition metals' compounds (small oxides, carbonyls, Cp compounds and three monofluorides), ωB97M-V is off by a mean of 0.22 eV (2.9%), which passes the limit of 5% that was set beforehand, as do its trends. It had no case like this one, so this counts as unchecked.", "On 36 measured adiabatic electron affinities of transition metals' compounds (mostly oxides and carbonyls, with only two halides), ωB97M-V is off by a mean of 0.20 eV (9.8%), which passes the limit of 12% that was set beforehand, as do its trends. It had no case like this one, so this counts as unchecked.", "On 14 measured vertical detachment energies (two thirds of them of metal halides' closed-shell anions), ωB97M-V is off by a mean of 0.13 eV (2.7%), but that is too few to judge. It gave no value for 1 more. Its mean signed error is -2.0%, and its largest is 0.22 eV. Its differences between related molecules are 17% off, and 5 of the 5 that are clearly not zero have the right sign. The other methods' mean errors are PBE0-D3(BJ) 11.1% on 14, r²SCAN-D4 15.0% on 14, B2GP-PLYP-D3(BJ) 5.4% on 14, CCSD(T) 1.2% on 14.", "On 16 measured thresholds of dissociative ionisation (of halomethanes, three hydrides and three carbonyls), ωB97M-V is off by a mean of 0.25 eV (2.1%), which passes the limit of 3% that was set beforehand, as do its trends. It had no case like this one, so this counts as unchecked.", "Vertical affinities and the other thresholds have no check of their own."], "check_of_the_search": "120 of these molecules, of up to 25 atoms, were drawn at random and calculated again from other starts, with twice the search. Of 63 main-group ones, 59 kept their ionisation energies and adiabatic affinity within 0.05 eV (about 0.5% of an ionisation energy), and in 1 a value changed by over 0.2 eV or only one search found the ion. Of 57 with a transition metal, 54 kept their ionisation energies and adiabatic affinity within 0.05 eV (about 0.5% of an ionisation energy), and in none a value changed by over 0.2 eV or only one search found the ion.", "check_in_a_second_code": "Psi4 1.11 repeated ωB97M-V's single points for 56 small molecules drawn at random, from its own first guess and with no search for the electronic state. Of 99 adiabatic ionisation energies and affinities, 88 agree within 0.02 eV (about 0.2% of an ionisation energy, or 1% of an affinity), and 9 differ by over 0.1 eV. In 8 of those Psi4's total energies are the higher, as they would be if it stopped in a higher state. The median difference is 0.3 meV. ", "doubts": ["Some of these results are doubtful; see the notes after them."], "ionisation": {"vertical_ionisation_energy": {"eV": {"ωB97M-V": 6.83, "PBE0-D3(BJ)": 6.92, "r²SCAN-D4": 6.93, "B2GP-PLYP-D3(BJ)": 6.88, "CCSD(T)": 6.92}, "agreement": "They agree on its sign, and span 0.10 eV (1% of ωB97M-V's).", "of_which_eV": {"spin–orbit": 0.0}}, "adiabatic_ionisation_energy": {"eV": {"ωB97M-V": 6.62, "PBE0-D3(BJ)": 6.66, "r²SCAN-D4": 6.65, "B2GP-PLYP-D3(BJ)": 6.62, "CCSD(T)": 6.66}, "agreement": "They agree on its sign, and span 0.04 eV (1% of ωB97M-V's).", "of_which_eV": {"zero-point": 0.01, "spin–orbit": 0.0}}, "the_ion's_relaxation_from_the_neutral's_structure_in_ωB97M-V_eV": -0.23, "the_orbital_that_is_emptied_in_ωB97M-V": {"percent_on": {"Zr 4d": 91, "beyond the free atoms' filled and partly filled shells": 7}, "rms_radius_Å": 1.4, "without_that_electron_it_is_a": "doublet"}}, "attachment": {"vertical_electron_affinity": {"eV": {"ωB97M-V": 0.94, "PBE0-D3(BJ)": 0.79, "r²SCAN-D4": 0.81, "B2GP-PLYP-D3(BJ)": 0.82, "CCSD(T)": 1.07}, "agreement": "They agree on its sign, and span 0.28 eV (30% of ωB97M-V's).", "of_which_eV": {"spin–orbit": 0.0}}, "adiabatic_electron_affinity": {"eV": {"ωB97M-V": 1.1, "PBE0-D3(BJ)": 0.89, "r²SCAN-D4": 0.91, "B2GP-PLYP-D3(BJ)": 1.0, "CCSD(T)": 1.22}, "agreement": "They agree on its sign, and span 0.33 eV (30% of ωB97M-V's).", "of_which_eV": {"zero-point": 0.04, "spin–orbit": 0.02}}, "anion's_vertical_detachment_energy": {"eV": {"ωB97M-V": 1.16, "PBE0-D3(BJ)": 0.97, "r²SCAN-D4": 0.98, "B2GP-PLYP-D3(BJ)": 1.04, "CCSD(T)": 1.25}, "agreement": "They agree on its sign, and span 0.28 eV (24% of ωB97M-V's).", "of_which_eV": {"spin–orbit": 0.01}}, "the_ion's_relaxation_from_the_neutral's_structure_in_ωB97M-V_eV": -0.11, "the_extra_electron's_orbital_in_the_relaxed_anion_in_ωB97M-V": {"percent_on": {"Zr 5s": 60, "Zr 4d": 31, "beyond the free atoms' filled and partly filled shells": 7}, "rms_radius_Å": 2.4, "without_that_electron_it_is_a": "triplet"}}, "breaking": {"a_threshold_is": "The least energy that an electron has to bring, for two parts at rest in their lowest forms. An ion can appear later than that, since no barrier or rate of breaking is calculated, and attachment happens only at the molecule's resonances, which aren't calculated either. A negative threshold means that the step gives out energy. To break a bond into neutrals or an ion pair, an electron usually has to excite the molecule first, which can take several eV more than the energy given. Only the breaks that are listed were calculated, and another, such as one within a ligand or the loss of H2 or HX, may need less.", "breaks": [{"parts": [{"species": "ZrCl", "name": "zirconium monochloride", "spins": {"ZrCl": "quartet", "ZrCl⁺": "triplet", "ZrCl⁻": "triplet"}, "in_ωB97M-V_eV": {"adiabatic ionisation energy": 6.52, "adiabatic electron affinity": 1.13}}, {"species": "CH3", "name": "methyl radical", "spins": {"CH3": "doublet", "CH3⁺": "singlet", "CH3⁻": "singlet"}, "in_ωB97M-V_eV": {"adiabatic ionisation energy": 9.74, "adiabatic electron affinity": 0.05}}], "thresholds": [{"bond dissociation energy at 0 K": "ZrMeCl → ZrCl + CH3", "eV": {"ωB97M-V": 3.12, "PBE0-D3(BJ)": 3.03, "r²SCAN-D4": 2.89, "B2GP-PLYP-D3(BJ)": 3.13, "CCSD(T)": 3.17}, "agreement": "They agree on its sign, and span 0.28 eV (9% of ωB97M-V's).", "of_which_eV": {"zero-point": -0.1, "spin–orbit": 0.0}}, {"dissociative ionisation": "e⁻ + ZrMeCl → ZrCl⁺ + CH3 + 2 e⁻", "eV": {"ωB97M-V": 9.64, "PBE0-D3(BJ)": 9.66, "r²SCAN-D4": 9.56, "B2GP-PLYP-D3(BJ)": 9.59, "CCSD(T)": 9.65}, "agreement": "They agree on its sign, and span 0.10 eV (1% of ωB97M-V's).", "of_which_eV": {"zero-point": -0.09, "spin–orbit": -0.01}, "dissociation_energy_of_ZrMeCl⁺_into_these_in_ωB97M-V_eV": 3.03}, {"dissociative ionisation": "e⁻ + ZrMeCl → ZrCl + CH3⁺ + 2 e⁻", "eV": {"ωB97M-V": 12.86, "PBE0-D3(BJ)": 13.02, "r²SCAN-D4": 13.04, "B2GP-PLYP-D3(BJ)": 12.91, "CCSD(T)": 12.98}, "agreement": "They agree on its sign, and span 0.18 eV (1% of ωB97M-V's).", "of_which_eV": {"zero-point": -0.05, "spin–orbit": 0.0}, "dissociation_energy_of_ZrMeCl⁺_into_these_in_ωB97M-V_eV": 6.24}, {"dissociative attachment": "e⁻ + ZrMeCl → ZrCl⁻ + CH3", "eV": {"ωB97M-V": 1.99, "PBE0-D3(BJ)": 2.09, "r²SCAN-D4": 1.99, "B2GP-PLYP-D3(BJ)": 2.06, "CCSD(T)": 1.88}, "agreement": "They agree on its sign, and span 0.21 eV (11% of ωB97M-V's).", "of_which_eV": {"zero-point": -0.1, "spin–orbit": -0.01}, "dissociation_energy_of_ZrMeCl⁻_into_these_in_ωB97M-V_eV": 3.1}, {"dissociative attachment": "e⁻ + ZrMeCl → ZrCl + CH3⁻", "eV": {"ωB97M-V": 3.07, "PBE0-D3(BJ)": 3.11, "r²SCAN-D4": 3.02, "B2GP-PLYP-D3(BJ)": 3.18, "CCSD(T)": 3.12}, "agreement": "They agree on its sign, and span 0.16 eV (5% of ωB97M-V's).", "of_which_eV": {"zero-point": -0.13, "spin–orbit": 0.0}, "dissociation_energy_of_ZrMeCl⁻_into_these_in_ωB97M-V_eV": 4.17}, {"ion pair": "e⁻ + ZrMeCl → ZrCl⁺ + CH3⁻ + e⁻", "eV": {"ωB97M-V": 9.59, "PBE0-D3(BJ)": 9.73, "r²SCAN-D4": 9.69, "B2GP-PLYP-D3(BJ)": 9.64, "CCSD(T)": 9.6}, "agreement": "They agree on its sign, and span 0.14 eV (1% of ωB97M-V's).", "of_which_eV": {"zero-point": -0.12, "spin–orbit": -0.01}}]}, {"parts": [{"species": "ZrMe", "name": "methylzirconium", "spins": {"ZrMe": "doublet", "ZrMe⁺": "triplet", "ZrMe⁻": "triplet"}, "in_ωB97M-V_eV": {"adiabatic ionisation energy": 6.2, "adiabatic electron affinity": 0.62}}, {"species": "Cl", "name": "chlorine atom", "spins": {"Cl": "doublet", "Cl⁺": "triplet", "Cl⁻": "singlet"}, "in_ωB97M-V_eV": {"adiabatic ionisation energy": 12.99, "adiabatic electron affinity": 3.59}}], "thresholds": [{"bond dissociation energy at 0 K": "ZrMeCl → ZrMe + Cl", "eV": {"ωB97M-V": 5.16, "PBE0-D3(BJ)": 5.3, "r²SCAN-D4": 5.33, "B2GP-PLYP-D3(BJ)": 5.26, "CCSD(T)": 5.08}, "agreement": "They agree on its sign, and span 0.25 eV (5% of ωB97M-V's).", "of_which_eV": {"zero-point": -0.04, "spin–orbit": -0.08}}, {"dissociative ionisation": "e⁻ + ZrMeCl → ZrMe⁺ + Cl + 2 e⁻", "eV": {"ωB97M-V": 11.36, "PBE0-D3(BJ)": 11.38, "r²SCAN-D4": 11.47, "B2GP-PLYP-D3(BJ)": 11.34, "CCSD(T)": 11.36}, "agreement": "They agree on its sign, and span 0.13 eV (1% of ωB97M-V's).", "of_which_eV": {"zero-point": -0.04, "spin–orbit": -0.05}, "dissociation_energy_of_ZrMeCl⁺_into_these_in_ωB97M-V_eV": 4.74}, {"dissociative ionisation": "e⁻ + ZrMeCl → ZrMe + Cl⁺ + 2 e⁻", "eV": {"ωB97M-V": 18.14, "PBE0-D3(BJ)": 18.27, "r²SCAN-D4": 18.36, "B2GP-PLYP-D3(BJ)": 18.14, "CCSD(T)": 17.98}, "agreement": "They agree on its sign, and span 0.38 eV (2% of ωB97M-V's).", "of_which_eV": {"zero-point": -0.04, "spin–orbit": -0.06}, "dissociation_energy_of_ZrMeCl⁺_into_these_in_ωB97M-V_eV": 11.53}, {"dissociative attachment": "e⁻ + ZrMeCl → ZrMe⁻ + Cl", "eV": {"ωB97M-V": 4.54, "PBE0-D3(BJ)": 4.6, "r²SCAN-D4": 4.64, "B2GP-PLYP-D3(BJ)": 4.65, "CCSD(T)": 4.39}, "agreement": "They agree on its sign, and span 0.26 eV (6% of ωB97M-V's).", "of_which_eV": {"zero-point": -0.06, "spin–orbit": -0.04}, "dissociation_energy_of_ZrMeCl⁻_into_these_in_ωB97M-V_eV": 5.64}, {"dissociative attachment": "e⁻ + ZrMeCl → ZrMe + Cl⁻", "eV": {"ωB97M-V": 1.57, "PBE0-D3(BJ)": 1.78, "r²SCAN-D4": 1.76, "B2GP-PLYP-D3(BJ)": 1.75, "CCSD(T)": 1.56}, "agreement": "They agree on its sign, and span 0.22 eV (14% of ωB97M-V's).", "of_which_eV": {"zero-point": -0.04, "spin–orbit": -0.04}, "dissociation_energy_of_ZrMeCl⁻_into_these_in_ωB97M-V_eV": 2.68}, {"ion pair": "e⁻ + ZrMeCl → ZrMe⁺ + Cl⁻ + e⁻", "eV": {"ωB97M-V": 7.77, "PBE0-D3(BJ)": 7.86, "r²SCAN-D4": 7.9, "B2GP-PLYP-D3(BJ)": 7.83, "CCSD(T)": 7.84}, "agreement": "They agree on its sign, and span 0.13 eV (2% of ωB97M-V's).", "of_which_eV": {"zero-point": -0.04, "spin–orbit": -0.01}}]}], "notes": ["In ωB97M-V the lowest dissociative ionisation here is e⁻ + ZrMeCl → ZrCl⁺ + CH3 + 2 e⁻, at 9.64 eV. It's the lowest in the other methods too.", "In ωB97M-V the lowest dissociative attachment here is e⁻ + ZrMeCl → ZrMe + Cl⁻, at 1.57 eV. It's the lowest in the other methods too."]}, "structures": [{"species": "ZrMeCl", "spin": "triplet", "⟨S²⟩_in_ωB97M-V": 2.0, "spins_relaxed": ["singlet", "triplet"], "electronic_energies_of_other_low_spins_over_this_one_eV": {"singlet": {"ωB97M-V": 0.05, "PBE0-D3(BJ)": 0.13, "r²SCAN-D4": 0.12, "B2GP-PLYP-D3(BJ)": 0.09, "note": "This is a mixture of spins (⟨S²⟩ is 0.78 in ωB97M-V), so the pure singlet's gap may differ much."}}, "starts_relaxed": {"by the learned potential": 50, "by DFT": 10}, "in_ωB97X-D3(BJ)": {"parts": [{"part": "Zr", "count": 1, "Hirshfeld_charge_e": 0.47, "Hirshfeld_spin": 1.92}, {"part": "Me", "count": 1, "distances_Å": {"Zr–C": 2.204}, "Hirshfeld_charge_e": -0.22, "Hirshfeld_spin": 0.05}, {"part": "Cl", "count": 1, "distances_Å": {"Zr–Cl": 2.358}, "Hirshfeld_charge_e": -0.25, "Hirshfeld_spin": 0.04}], "angles_degrees": {"C–Zr–Cl": [126]}, "zero_point_energy_eV": 0.931, "harmonic_wavenumbers_cm⁻¹": "93 126 342 348 397 525 1178 1422 1428 2989 3053 3124", "atoms_Å": "Zr 0.000 0.000 0.000; C 1.556 -0.223 -1.545; H 1.066 -0.375 -2.520; H 2.259 0.608 -1.651; H 2.140 -1.132 -1.330; Cl -0.248 1.841 1.452"}}, {"species": "ZrMeCl⁺", "spin": "doublet", "⟨S²⟩_in_ωB97M-V": 0.75, "spins_relaxed": ["doublet", "quartet"], "starts_relaxed": {"by the learned potential": 40, "by DFT": 8}, "in_ωB97X-D3(BJ)": {"parts": [{"part": "Zr", "count": 1, "Hirshfeld_charge_e": 1.07, "Hirshfeld_spin": 0.97}, {"part": "Me", "count": 1, "distances_Å": {"Zr–C": 2.122}, "Hirshfeld_charge_e": -0.02, "Hirshfeld_spin": 0.02}, {"part": "Cl", "count": 1, "distances_Å": {"Zr–Cl": 2.252}, "Hirshfeld_charge_e": -0.05, "Hirshfeld_spin": 0.01}], "angles_degrees": {"C–Zr–Cl": [105]}, "zero_point_energy_eV": 0.945, "harmonic_wavenumbers_cm⁻¹": "85 128 366 402 480 564 1204 1386 1393 3014 3103 3117", "atoms_Å": "Zr 0.000 0.000 0.000; C 1.852 -0.093 -1.033; H 1.727 -0.582 -2.010; H 2.256 0.914 -1.188; H 2.576 -0.666 -0.440; Cl 0.470 1.035 1.944"}}, {"species": "ZrMeCl⁻", "spin": "doublet", "⟨S²⟩_in_ωB97M-V": 0.76, "spins_relaxed": ["doublet", "quartet"], "electronic_energies_of_other_low_spins_over_this_one_eV": {"quartet": {"ωB97M-V": 0.39, "PBE0-D3(BJ)": 0.13, "r²SCAN-D4": 0.12, "B2GP-PLYP-D3(BJ)": 0.35}}, "starts_relaxed": {"by the learned potential": 40, "by DFT": 12}, "in_ωB97X-D3(BJ)": {"parts": [{"part": "Zr", "count": 1, "Hirshfeld_charge_e": -0.22, "Hirshfeld_spin": 0.98}, {"part": "Me", "count": 1, "distances_Å": {"Zr–C": 2.236}, "Hirshfeld_charge_e": -0.4, "Hirshfeld_spin": 0.01}, {"part": "Cl", "count": 1, "distances_Å": {"Zr–Cl": 2.435}, "Hirshfeld_charge_e": -0.39, "Hirshfeld_spin": 0.01}], "angles_degrees": {"C–Zr–Cl": [145]}, "zero_point_energy_eV": 0.896, "harmonic_wavenumbers_cm⁻¹": "68 93 202 264 325 514 1108 1422 1424 2925 2984 3126", "atoms_Å": "Zr 0.000 0.000 0.000; C 1.518 -0.430 -1.585; H 0.887 -0.586 -2.483; H 2.372 0.191 -1.864; H 1.892 -1.429 -1.285; Cl -0.695 1.581 1.716"}}], "notes_on_the_results": {"doubts": ["The singlet of ZrMeCl lies too close to its triplet to be sure of its spin.", "In the reference determinant of B2GP-PLYP-D3(BJ), ZrMeCl⁻ is a mixture of spins (⟨S²⟩ is 1.03, against 0.75 for a pure doublet), which makes B2GP-PLYP-D3(BJ) less sure.", "The doublet of ZrCl lies too close to its quartet to be sure of its spin.", "In the reference determinant of B2GP-PLYP-D3(BJ), ZrCl⁻ is a mixture of spins (⟨S²⟩ is 2.22, against 2.00 for a pure triplet), which makes B2GP-PLYP-D3(BJ) less sure.", "The methods disagree on the spin of ZrMe: the quartet is lower in PBE0-D3(BJ) and r²SCAN-D4, by up to 0.15 eV. The relaxed ZrMe is taken as the doublet in every method.", "In the reference determinant of CCSD(T), ZrMe is a mixture of spins (⟨S²⟩ is 1.03, against 0.75 for a pure doublet), which makes CCSD(T) and B2GP-PLYP-D3(BJ) less sure.", "In the reference determinant of B2GP-PLYP-D3(BJ), ZrMe⁻ is a mixture of spins (⟨S²⟩ is 2.21, against 2.00 for a pure triplet), which makes B2GP-PLYP-D3(BJ) less sure.", "The lowest state of ZrMeCl⁺ at the neutral's structure differs from the neutral's by more than one electron's orbital, so a spectrum's first strong band may be another's.", "In the reference determinant of B2GP-PLYP-D3(BJ), ZrMeCl⁻ at the neutral's structure is a mixture of spins (⟨S²⟩ is 1.17, against 0.75 for a pure doublet), which makes B2GP-PLYP-D3(BJ) less sure."]}, "run_times": ["search over shapes, conformers and spins, with the learned potential OrbMol-v2 (6 atoms): 23 s on 4 vCPUs (AMD EPYC).", "ωB97X-D3(BJ) relaxations of a neutral species, with its vibrations, and its single points in four functionals and with spin–orbit coupling, and its ions at that structure, its Hartree–Fock orbitals and its dipole in small fields, in PySCF, 5 runs (1 to 6 atoms): 20 to 881 s each on 4 vCPUs (AMD EPYC).", "CCSD(T) in a quadruple-zeta basis, in PySCF, 3 runs (6 atoms): 180 to 756 s each on 8 vCPUs (AMD EPYC, Intel Xeon).", "search over the ions' shapes, conformers and spins, with the learned potential OrbMol-v2, 3 runs (4 to 6 atoms): 21 to 30 s each on 4 vCPUs (AMD EPYC).", "ωB97X-D3(BJ) relaxations of a cation, with its vibrations, and its single points in four functionals and with spin–orbit coupling, in PySCF, 5 runs (1 to 6 atoms): 14 to 334 s each on 4 vCPUs (AMD EPYC).", "ωB97X-D3(BJ) relaxations of an anion, with its vibrations, and its single points in four functionals and with spin–orbit coupling, in PySCF, 5 runs (1 to 6 atoms): 13 to 846 s each on 4 vCPUs (AMD EPYC, Intel Xeon).", "CCSD(T) in a quadruple-zeta basis, in PySCF, 12 runs (1 to 5 atoms): 6 to 272 s each on 4 vCPUs (AMD EPYC, Intel Xeon)."]}